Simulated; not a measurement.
{"formula": "Tl2ZnV3F12", "space_group": "C2/m", "property": "relaxed structure and formation energy", "method": {"name": "r²SCAN+U (U = 1 eV on V)", "program": "our DFT code", "known_error": "On oxides and halides with a U in our tests, it missed measured formation enthalpies by 0.03 eV per atom and volumes by 1% on average. Its competing phases and elements may have used any of our builds. Put on one zero, their energies agreed within 0.13 meV per atom in nine of ten, but about one magnetic run in fifty ended in another state."}, "notes": ["The values with spin–orbit coupling rest on a further run, with no atom moved and the spins started along c. All the others leave it out. In our tests on six compounds, our DFT code and VASP differed by 0.01 eV per atom on average in the coupling's effect on the formation energy.", "The hull is built from a list of measured and predicted phases of these elements, in the same method. Most of those were relaxed by a learned potential and then loosely by DFT, which in a few left the potential's cell as it was.", "The energies of the metals with a U, and of O₂, F₂ and Cl₂, each have a shift that is fitted to measured formation enthalpies.", "In our tests on fluorides of Cr and Co, the method favoured the metal's higher valence by about 0.2 eV per metal atom, which bears on the energy above the hull.", "A label such as V1 counts that element's sites, in the structure's order.", "The formation energy is relative to hcp Tl, hcp Zn, V's fitted energy and F₂'s fitted energy.", "Our list of phases has no other structure of this formula, so none was compared.", "r²SCAN+U can choose the wrong magnetic order, or give one to a crystal that really has none.", "With a U, an order of the d orbitals can distort a crystal far more than it really does."], "caution": "Some of these results are doubtful; see the notes after them.", "structure": {"cell": {"a": 12.769, "b": 7.335, "c": 7.408, "beta": 124.96}, "sites": [["Tl", "4i", 0.3469, 0, 0.6723], ["Zn", "2a", 0, 0, 0], ["V", "2c", 0, 0, 0.5], ["V", "4e", 0.25, 0.25, 0], ["F", "4i", 0.0676, 0, 0.3267], ["F", "4i", 0.3183, 0, 0.0581], ["F", "8j", 0.1254, 0.188, 0.6811], ["F", "8j", 0.1275, 0.1986, 0.0802]], "relaxed_in": "r²SCAN+U (U = 1 eV on V)", "before_relaxation": {"source": "a calculated one from the Alexandria database", "space_group": "R-3m", "cell": {"a": 7.558, "c": 18.208}, "sites": [["Tl", "6c", 0, 0, 0.3449], ["Zn", "3a", 0, 0, 0], ["V", "9d", 0.5, 0, 0.5], ["F", "18h", 0.1272, 0.8728, 0.189], ["F", "18h", 0.134, 0.866, 0.9405]]}}, "values": {"formation_energy_eV_per_atom": -2.812, "energy_above_hull_meV_per_atom": 11, "band_gap_eV": 0.0, "states_at_fermi_level_per_eV_per_atom": 0.14, "unenhanced_sommerfeld_coefficient_mJ_per_K2_per_mol_of_atoms": 0.32, "density_g_per_cm3": 4.99, "volume_Å3_per_atom": 15.8, "magnetic_order": "ferromagnetic", "kind_of_order_is_decided_in_this_method": false, "net_moment_μB_per_formula_unit": 7.0, "formation_energy_with_spin_orbit_eV_per_atom": -2.789, "band_gap_with_spin_orbit_eV": 0.0, "states_at_fermi_level_with_spin_orbit_per_eV_per_atom": 0.13, "dimensions_of_bonding": 3, "is_polar": false, "nearest_neighbours_Å": {"V–F": 1.91, "Zn–F": 2.0, "Tl–F": 2.77}, "neighbours": {"Tl": "6 F at 2.77 to 3.18 Å [1 more F at 3.53 Å]", "Zn": "6 F (4 at 2.00 and 2 at 2.05 Å) [ZnF₆ octahedron, angles 86 to 94°]", "V1": "6 F (2 at 1.91 and 4 at 1.95 Å) [VF₆ octahedron]", "V2": "6 F (2 at 1.97 and 4 at 2.00 Å) [VF₆ octahedron, angles 85 to 95°]", "F1 and F4": "1 V at 1.91 to 2.00 Å, 1 Zn at 2.00 to 2.05 Å (V–F–Zn 134 to 138°) and 1 Tl at 2.77 to 2.97 Å", "F2 and F3": "2 V at 1.95 to 2.00 Å (137 to 139° apart) and 1 Tl at 3.08 to 3.18 Å"}, "shortest_distances_of_other_pairs_Å": {"V–V": 3.67, "Zn–V": 3.68, "Tl–V": 3.77}, "lowest_mixture_of_other_formulas": [{"formula": "TlV2F6", "space_group": "C2/m", "share_of_atoms": 0.5, "formation_energy_eV_per_atom": -2.893, "structure_is_from": "our own calculations"}, {"formula": "TlVF4", "space_group": "C2/c", "share_of_atoms": 0.333, "formation_energy_eV_per_atom": -2.828, "structure_is_by_analogy": true}, {"formula": "ZnF2", "space_group": "P4_2/mnm", "share_of_atoms": 0.167, "formation_energy_eV_per_atom": -2.605, "structure_is_from": "the Materials Project"}], "energy_above_that_mixture_meV_per_atom": 11}, "notes_on_the_results": {"notes": ["DFT reaches this structure both by itself and after a learned potential has taken the relaxation's first steps. No distortion of lower symmetry was looked for, except any that an order of spins or orbitals brings, so the crystal may be unstable against one.", "The states at the Fermi level are averaged over about 0.1 eV. Its bands overlap so little that this average may be what gives it most of them, so they and the Sommerfeld coefficient are only rough.", "The crystal's relaxation began in space group R-3m with 18 atoms in the primitive cell, and didn't keep that symmetry.", "Through its 6 F, Tl shares faces with 3 V, and corners with 3 Zn. Through its 6 F, Zn shares corners with 6 Tl and 6 V. Through its 6 F, each V shares faces with 2 Tl, and corners with 2 Zn and 4 V (V–F–V 137 to 139°).", "The magnetic order is undecided, since an order that lay near or below parallel spins in rougher runs has no final run on this structure.", "Occupations of the d shells' natural orbitals, out of 1 for each spin, with U = 1 eV on V: V2, majority 0.99, 0.98, 0.56, 0.16, 0.15 and minority 0.14, 0.13, 0.06, 0.05 × 2; V1, majority 0.99 × 2, 0.21, 0.19, 0.14 and minority 0.18, 0.16, 0.09, 0.07, 0.06.", "The electrons with a U may settle in several states, and this is the lowest that a search found in this cell. The orbitals with a U have less symmetry than the starting structure, and the atoms were free to follow.", "Any gap is under 0.05 eV, as the valence and conduction bands touch or nearly do.", "With spin–orbit coupling it has no gap, as the valence and conduction bands, of both spins together, touch. Without it there is none, as they touch.", "The crystal comes out as a metal with its U, which suits insulators: a U favours moments, and an order of charges or orbitals that would open a gap can be missed."]}, "run_times": {"relaxation_and_ground_state": ["The learned potential PET-OMat, first guess at the structure, which DFT may not use (18 atoms): 13 s on 4 vCPUs (AMD EPYC).", "Our DFT code, r²SCAN+U single point, 14 runs (18 atoms): from 13 s (16 k-points, spin-polarised, light settings) to 32 s (3×3×3 k-mesh, spin-polarised) on 4 vCPUs (Intel Xeon), summing to 4.8 min.", "Our DFT code, r²SCAN+U single point, 17 runs (spin-polarised): from 11 s (18 atoms, 48 k-points, light settings) to 62 s (72 atoms, 12 k-points, light settings) on 16 vCPUs (Intel Xeon), summing to 9.4 min.", "Our DFT code, r²SCAN+U search for the lowest filling of the orbitals, 4 runs (18 atoms, 2×2×2 k-mesh, spin-polarised, light settings): 87 s to 4.4 min each on 4 vCPUs (Intel Xeon), summing to 12 min.", "Our DFT code, r²SCAN+U relaxation, 17 runs (spin-polarised): from 20 s (18 atoms, 4×4×4 k-mesh, 4 steps) to 9.7 min (72 atoms, 50 k-points, 9 steps) on 16 vCPUs (Intel Xeon), summing to 49 min.", "Our DFT code, r²SCAN+U single point (18 atoms, 48 k-points, spin-polarised, light settings): 71 s on 4 vCPUs (Intel Xeon).", "Our DFT code, r²SCAN+U single point (36 atoms, 24 k-points, spin-polarised, light settings): 91 s on 16 vCPUs (Intel Xeon).", "Our DFT code, r²SCAN+U single point with band energies, 4 runs (18 atoms, 400 k-points, spin-polarised): from 46 s (bands at 15 k-points) to 89 s (bands at 239 k-points) on 16 vCPUs (Intel Xeon), summing to 4.3 min.", "Our DFT code, r²SCAN+U single point with density of states (18 atoms, 4×4×4 k-mesh, 8×8×8 k-mesh for the density of states, spin-polarised): 30 s on 16 vCPUs (Intel Xeon).", "Our DFT code, r²SCAN+U+SOC single point with density of states (18 atoms, 4×4×4 k-mesh, 8×8×8 k-mesh for the density of states): 2.1 min on 16 vCPUs (Intel Xeon).", "Our DFT code, r²SCAN+U+SOC single point with band energies (18 atoms, 4×4×4 k-mesh, bands at 18 k-points): 73 s on 16 vCPUs (Intel Xeon).", "Together these used 19 vCPU-hours."]}}